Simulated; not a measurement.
{"series": "on α-cristobalite SiO₂(101) with 4.9 single silanols per nm²: first SiHCl₃ binds at O–H and loses Cl as HCl; and in this step HY replaces the grafted group's Cl with Y, releasing HCl", "what_changes": "the molecule HY", "about": "These values are gathered from the members' own records, and the series may have further members that aren't given here. A pair of members is compared in the methods that have both. The methods disagree on it if two put it in opposite orders, each by more than any stated margin, and it's otherwise too close to tell if one is within that margin. Signs are counted likewise. A percentage is null where the mean size is within the margin. Agreement between methods doesn't show that they're right.", "quantities": [{"quantity": "the barrier from the lowest earlier minimum on the surface to the saddle, in eV", "methods_and_checks": ["Plane-wave PAW DFT on slabs in VASP 6.6.1, with no zero-point terms. A learned potential proposed the structures, r²SCAN+rVV10 converged them, and any other method is a single point on those. This sort of step missed our check against measurements. Against 4 measured apparent activation energies, of silanes with silica's OH and of water with Al–CH₃, with zero-point terms added, r²SCAN+rVV10 was off by 0.27 eV on average (31% of their mean size), and too low in 2. On the same structures the error was 0.26 eV (30%) in HSE06-D3(BJ), 0.28 eV (33%) in rev-vdW-DF2, 0.48 eV (56%) in RPBE. Of 5 differences over 0.3 eV between those cases, r²SCAN+rVV10 had the right sign in 3, and was off by 0.45 eV (55%) on average. One reference was measured in supercritical CO₂, and one is our slope through two measured rates. No barrier of a metal precursor, or on a nitride, was checked. As a rough test of energies, one molecule's ligand exchanges in r²SCAN+rVV10 released this share of a whole cycle's measured heat, which includes the film's condensation: 72% for Al₂O₃. These checks, and any counts of repeated searches, are from calculations in our DFT code, another code. On our DFT code's structures for 81 cases, VASP's barriers and energies differed from that code's by a mean 0.016 eV in r²SCAN+rVV10 (1.4% of their mean size), by 0.009 eV or less in HSE06-D3(BJ) and RPBE (under 1%), and by 0.031 eV in rev-vdW-DF2 (3%). In the 38 quickest of 64 cases that were repeated whole, r²SCAN+rVV10's values differed by a median 0.013 eV (1%). But three of those searches ended with another path or site, and had values up to fourfold, or 1.5 eV, apart. RPBE has no dispersion term, so can put a state that dispersion binds, as it does a large adsorbed molecule, far too high. The methods' agreement is therefore also counted without it. A value “on a cluster” is a hybrid's on the slab, corrected to the named method on a cluster that is cut from it, and so isn't independent of that hybrid's."], "members": [{"member": "H₂", "r²SCAN+rVV10": 2.03, "CCSD(T) on a cluster": 2.31, "HSE06-D3(BJ)": 2.05, "rev-vdW-DF2": 2.0, "RPBE": 2.14, "ωB97M-V on a cluster": 2.19}, {"member": "H₂O₂", "note": "Its own record lists a doubt.", "r²SCAN+rVV10": 0.52, "CCSD(T) on a cluster": 0.77, "HSE06-D3(BJ)": 0.64, "rev-vdW-DF2": 0.55, "RPBE": 0.94, "ωB97M-V on a cluster": 0.68}, {"member": "N₂H₄", "note": "Its own record lists a doubt.", "r²SCAN+rVV10": 0.72, "CCSD(T) on a cluster": 0.9, "HSE06-D3(BJ)": 0.77, "rev-vdW-DF2": 0.68, "RPBE": 0.65, "ωB97M-V on a cluster": 0.94}], "agreement": {"margin": 0.03, "all methods but CCSD(T) on a cluster and RPBE and ωB97M-V on a cluster": {"on_each_member's_sign": {"agree": 3, "disagree": 0}, "on_each_pair's_order": {"agree": 3, "disagree": 0}}, "all methods": {"on_each_member's_sign": {"agree": 3, "disagree": 0}, "on_each_pair's_order": {"agree": 2, "disagree": 1}}, "HSE06-D3(BJ) against r²SCAN+rVV10": {"on_each_member's_sign": {"agree": 3, "disagree": 0}, "on_each_pair's_order": {"agree": 3, "disagree": 0}, "mean_difference": 0.0633, "mean_absolute_difference_as_percent_of_the_mean_size": 5.8, "mean_absolute_difference_in_changes_between_members_as_percent_of_their_mean_size": 6.6}, "rev-vdW-DF2 against r²SCAN+rVV10": {"on_each_member's_sign": {"agree": 3, "disagree": 0}, "on_each_pair's_order": {"agree": 3, "disagree": 0}, "mean_difference": -0.0133, "mean_absolute_difference_as_percent_of_the_mean_size": 3.1, "mean_absolute_difference_in_changes_between_members_as_percent_of_their_mean_size": 4.6}, "CCSD(T) on a cluster against r²SCAN+rVV10": {"on_each_member's_sign": {"agree": 3, "disagree": 0}, "on_each_pair's_order": {"agree": 3, "disagree": 0}, "mean_difference": 0.237, "mean_absolute_difference_as_percent_of_the_mean_size": 21.7, "mean_absolute_difference_in_changes_between_members_as_percent_of_their_mean_size": 6.6}, "RPBE against r²SCAN+rVV10": {"on_each_member's_sign": {"agree": 3, "disagree": 0}, "on_each_pair's_order": {"agree": 2, "disagree": 1}, "mean_difference": 0.153, "mean_absolute_difference_as_percent_of_the_mean_size": 18.3, "mean_absolute_difference_in_changes_between_members_as_percent_of_their_mean_size": 32.5}, "ωB97M-V on a cluster against r²SCAN+rVV10": {"on_each_member's_sign": {"agree": 3, "disagree": 0}, "on_each_pair's_order": {"agree": 3, "disagree": 0}, "mean_difference": 0.18, "mean_absolute_difference_as_percent_of_the_mean_size": 16.5, "mean_absolute_difference_in_changes_between_members_as_percent_of_their_mean_size": 4.0}}}, {"quantity": "the largest rise on the whole way from the reactants to the products, any desorption included, in eV", "methods_and_checks": ["Plane-wave PAW DFT on slabs in VASP 6.6.1, with no zero-point terms. A learned potential proposed the structures, r²SCAN+rVV10 converged them, and any other method is a single point on those. This sort of step missed our check against measurements. Against 4 measured apparent activation energies, of silanes with silica's OH and of water with Al–CH₃, with zero-point terms added, r²SCAN+rVV10 was off by 0.27 eV on average (31% of their mean size), and too low in 2. On the same structures the error was 0.26 eV (30%) in HSE06-D3(BJ), 0.28 eV (33%) in rev-vdW-DF2, 0.48 eV (56%) in RPBE. Of 5 differences over 0.3 eV between those cases, r²SCAN+rVV10 had the right sign in 3, and was off by 0.45 eV (55%) on average. One reference was measured in supercritical CO₂, and one is our slope through two measured rates. No barrier of a metal precursor, or on a nitride, was checked. As a rough test of energies, one molecule's ligand exchanges in r²SCAN+rVV10 released this share of a whole cycle's measured heat, which includes the film's condensation: 72% for Al₂O₃. These checks, and any counts of repeated searches, are from calculations in our DFT code, another code. On our DFT code's structures for 81 cases, VASP's barriers and energies differed from that code's by a mean 0.016 eV in r²SCAN+rVV10 (1.4% of their mean size), by 0.009 eV or less in HSE06-D3(BJ) and RPBE (under 1%), and by 0.031 eV in rev-vdW-DF2 (3%). In the 38 quickest of 64 cases that were repeated whole, r²SCAN+rVV10's values differed by a median 0.013 eV (1%). But three of those searches ended with another path or site, and had values up to fourfold, or 1.5 eV, apart. RPBE has no dispersion term, so can put a state that dispersion binds, as it does a large adsorbed molecule, far too high. The methods' agreement is therefore also counted without it. A value “on a cluster” is a hybrid's on the slab, corrected to the named method on a cluster that is cut from it, and so isn't independent of that hybrid's."], "members": [{"member": "H₂", "r²SCAN+rVV10": 2.03, "CCSD(T) on a cluster": 2.31, "HSE06-D3(BJ)": 2.05, "rev-vdW-DF2": 2.0, "RPBE": 2.14, "ωB97M-V on a cluster": 2.19}, {"member": "H₂O₂", "note": "Its own record lists a doubt.", "r²SCAN+rVV10": 0.52, "CCSD(T) on a cluster": 0.77, "HSE06-D3(BJ)": 0.64, "rev-vdW-DF2": 0.55, "RPBE": 0.94, "ωB97M-V on a cluster": 0.68}, {"member": "N₂H₄", "note": "Its own record lists a doubt.", "r²SCAN+rVV10": 1.27, "CCSD(T) on a cluster": 1.14, "HSE06-D3(BJ)": 1.23, "rev-vdW-DF2": 1.17, "RPBE": 0.65, "ωB97M-V on a cluster": 1.22}], "agreement": {"margin": 0.03, "all methods but CCSD(T) on a cluster and RPBE and ωB97M-V on a cluster": {"on_each_member's_sign": {"agree": 3, "disagree": 0}, "on_each_pair's_order": {"agree": 3, "disagree": 0}}, "all methods": {"on_each_member's_sign": {"agree": 3, "disagree": 0}, "on_each_pair's_order": {"agree": 2, "disagree": 1}}, "HSE06-D3(BJ) against r²SCAN+rVV10": {"on_each_member's_sign": {"agree": 3, "disagree": 0}, "on_each_pair's_order": {"agree": 3, "disagree": 0}, "mean_difference": 0.0333, "mean_absolute_difference_as_percent_of_the_mean_size": 4.7, "mean_absolute_difference_in_changes_between_members_as_percent_of_their_mean_size": 10.6}, "rev-vdW-DF2 against r²SCAN+rVV10": {"on_each_member's_sign": {"agree": 3, "disagree": 0}, "on_each_pair's_order": {"agree": 3, "disagree": 0}, "mean_difference": -0.0333, "mean_absolute_difference_as_percent_of_the_mean_size": 4.2, "mean_absolute_difference_in_changes_between_members_as_percent_of_their_mean_size": 8.6}, "CCSD(T) on a cluster against r²SCAN+rVV10": {"on_each_member's_sign": {"agree": 3, "disagree": 0}, "on_each_pair's_order": {"agree": 3, "disagree": 0}, "mean_difference": 0.133, "mean_absolute_difference_as_percent_of_the_mean_size": 17.3, "mean_absolute_difference_in_changes_between_members_as_percent_of_their_mean_size": 27.2}, "RPBE against r²SCAN+rVV10": {"on_each_member's_sign": {"agree": 3, "disagree": 0}, "on_each_pair's_order": {"agree": 2, "disagree": 1}, "mean_difference": -0.03, "mean_absolute_difference_as_percent_of_the_mean_size": 30.1, "mean_absolute_difference_in_changes_between_members_as_percent_of_their_mean_size": 68.9}, "ωB97M-V on a cluster against r²SCAN+rVV10": {"on_each_member's_sign": {"agree": 3, "disagree": 0}, "on_each_pair's_order": {"agree": 3, "disagree": 0}, "mean_difference": 0.09, "mean_absolute_difference_as_percent_of_the_mean_size": 9.7, "mean_absolute_difference_in_changes_between_members_as_percent_of_their_mean_size": 13.9}}}, {"quantity": "the saddle's energy from the gas, in eV", "methods_and_checks": ["Plane-wave PAW DFT on slabs in VASP 6.6.1, with no zero-point terms. A learned potential proposed the structures, r²SCAN+rVV10 converged them, and any other method is a single point on those. This sort of step missed our check against measurements. Against 4 measured apparent activation energies, of silanes with silica's OH and of water with Al–CH₃, with zero-point terms added, r²SCAN+rVV10 was off by 0.27 eV on average (31% of their mean size), and too low in 2. On the same structures the error was 0.26 eV (30%) in HSE06-D3(BJ), 0.28 eV (33%) in rev-vdW-DF2, 0.48 eV (56%) in RPBE. Of 5 differences over 0.3 eV between those cases, r²SCAN+rVV10 had the right sign in 3, and was off by 0.45 eV (55%) on average. One reference was measured in supercritical CO₂, and one is our slope through two measured rates. No barrier of a metal precursor, or on a nitride, was checked. As a rough test of energies, one molecule's ligand exchanges in r²SCAN+rVV10 released this share of a whole cycle's measured heat, which includes the film's condensation: 72% for Al₂O₃. These checks, and any counts of repeated searches, are from calculations in our DFT code, another code. On our DFT code's structures for 81 cases, VASP's barriers and energies differed from that code's by a mean 0.016 eV in r²SCAN+rVV10 (1.4% of their mean size), by 0.009 eV or less in HSE06-D3(BJ) and RPBE (under 1%), and by 0.031 eV in rev-vdW-DF2 (3%). In the 38 quickest of 64 cases that were repeated whole, r²SCAN+rVV10's values differed by a median 0.013 eV (1%). But three of those searches ended with another path or site, and had values up to fourfold, or 1.5 eV, apart. RPBE has no dispersion term, so can put a state that dispersion binds, as it does a large adsorbed molecule, far too high. The methods' agreement is therefore also counted without it. A value “on a cluster” is a hybrid's on the slab, corrected to the named method on a cluster that is cut from it, and so isn't independent of that hybrid's."], "members": [{"member": "H₂", "r²SCAN+rVV10": 1.98, "CCSD(T) on a cluster": 2.24, "HSE06-D3(BJ)": 1.97, "rev-vdW-DF2": 1.95, "RPBE": 2.16, "ωB97M-V on a cluster": 2.12}, {"member": "H₂O₂", "note": "Its own record lists a doubt.", "r²SCAN+rVV10": -0.15, "CCSD(T) on a cluster": 0.19, "HSE06-D3(BJ)": 0.03, "rev-vdW-DF2": -0.07, "RPBE": 0.79, "ωB97M-V on a cluster": 0.08}, {"member": "N₂H₄", "note": "Its own record lists a doubt.", "r²SCAN+rVV10": -0.28, "CCSD(T) on a cluster": 0.02, "HSE06-D3(BJ)": -0.17, "rev-vdW-DF2": -0.22, "RPBE": 0.51, "ωB97M-V on a cluster": 0.02}], "agreement": {"margin": 0.03, "all methods but CCSD(T) on a cluster and RPBE and ωB97M-V on a cluster": {"on_each_member's_sign": {"agree": 2, "disagree": 0, "too_close_to_tell": 1}, "on_each_pair's_order": {"agree": 3, "disagree": 0}}, "all methods": {"on_each_member's_sign": {"agree": 1, "disagree": 2}, "on_each_pair's_order": {"agree": 3, "disagree": 0}}, "HSE06-D3(BJ) against r²SCAN+rVV10": {"on_each_member's_sign": {"agree": 2, "disagree": 0, "too_close_to_tell": 1}, "on_each_pair's_order": {"agree": 3, "disagree": 0}, "mean_difference": 0.0933, "mean_absolute_difference_as_percent_of_the_mean_size": 12.4, "mean_absolute_difference_in_changes_between_members_as_percent_of_their_mean_size": 8.4}, "rev-vdW-DF2 against r²SCAN+rVV10": {"on_each_member's_sign": {"agree": 3, "disagree": 0}, "on_each_pair's_order": {"agree": 3, "disagree": 0}, "mean_difference": 0.0367, "mean_absolute_difference_as_percent_of_the_mean_size": 7.1, "mean_absolute_difference_in_changes_between_members_as_percent_of_their_mean_size": 4.9}, "CCSD(T) on a cluster against r²SCAN+rVV10": {"on_each_member's_sign": {"agree": 1, "disagree": 1, "too_close_to_tell": 1}, "on_each_pair's_order": {"agree": 3, "disagree": 0}, "mean_difference": 0.3, "mean_absolute_difference_as_percent_of_the_mean_size": 37.3, "mean_absolute_difference_in_changes_between_members_as_percent_of_their_mean_size": 3.5}, "RPBE against r²SCAN+rVV10": {"on_each_member's_sign": {"agree": 1, "disagree": 2}, "on_each_pair's_order": {"agree": 3, "disagree": 0}, "mean_difference": 0.637, "mean_absolute_difference_as_percent_of_the_mean_size": 79.3, "mean_absolute_difference_in_changes_between_members_as_percent_of_their_mean_size": 33.6}, "ωB97M-V on a cluster against r²SCAN+rVV10": {"on_each_member's_sign": {"agree": 1, "disagree": 1, "too_close_to_tell": 1}, "on_each_pair's_order": {"agree": 3, "disagree": 0}, "mean_difference": 0.223, "mean_absolute_difference_as_percent_of_the_mean_size": 27.8, "mean_absolute_difference_in_changes_between_members_as_percent_of_their_mean_size": 7.1}}}, {"quantity": "the adsorption energy, in eV", "methods_and_checks": ["Plane-wave PAW DFT on slabs in VASP 6.6.1, with no zero-point terms. A learned potential proposed the structures, r²SCAN+rVV10 converged them, and any other method is a single point on those. This sort of step missed our check against measurements. Against 4 measured apparent activation energies, of silanes with silica's OH and of water with Al–CH₃, with zero-point terms added, r²SCAN+rVV10 was off by 0.27 eV on average (31% of their mean size), and too low in 2. On the same structures the error was 0.26 eV (30%) in HSE06-D3(BJ), 0.28 eV (33%) in rev-vdW-DF2, 0.48 eV (56%) in RPBE. Of 5 differences over 0.3 eV between those cases, r²SCAN+rVV10 had the right sign in 3, and was off by 0.45 eV (55%) on average. One reference was measured in supercritical CO₂, and one is our slope through two measured rates. No barrier of a metal precursor, or on a nitride, was checked. As a rough test of energies, one molecule's ligand exchanges in r²SCAN+rVV10 released this share of a whole cycle's measured heat, which includes the film's condensation: 72% for Al₂O₃. These checks, and any counts of repeated searches, are from calculations in our DFT code, another code. On our DFT code's structures for 81 cases, VASP's barriers and energies differed from that code's by a mean 0.016 eV in r²SCAN+rVV10 (1.4% of their mean size), by 0.009 eV or less in HSE06-D3(BJ) and RPBE (under 1%), and by 0.031 eV in rev-vdW-DF2 (3%). In the 38 quickest of 64 cases that were repeated whole, r²SCAN+rVV10's values differed by a median 0.013 eV (1%). But three of those searches ended with another path or site, and had values up to fourfold, or 1.5 eV, apart. RPBE has no dispersion term, so can put a state that dispersion binds, as it does a large adsorbed molecule, far too high. The methods' agreement is therefore also counted without it. A value “on a cluster” is a hybrid's on the slab, corrected to the named method on a cluster that is cut from it, and so isn't independent of that hybrid's."], "members": [{"member": "H₂", "r²SCAN+rVV10": -0.05, "CCSD(T) on a cluster": -0.07, "HSE06-D3(BJ)": -0.08, "rev-vdW-DF2": -0.05, "RPBE": 0.02, "ωB97M-V on a cluster": -0.07}, {"member": "H₂O₂", "note": "Its own record lists a doubt.", "r²SCAN+rVV10": -0.67, "CCSD(T) on a cluster": -0.59, "HSE06-D3(BJ)": -0.61, "rev-vdW-DF2": -0.62, "RPBE": -0.15, "ωB97M-V on a cluster": -0.6}, {"member": "N₂H₄", "note": "Its own record lists a doubt.", "r²SCAN+rVV10": -1.01, "CCSD(T) on a cluster": -0.88, "HSE06-D3(BJ)": -0.94, "rev-vdW-DF2": -0.9, "RPBE": -0.14, "ωB97M-V on a cluster": -0.92}], "agreement": {"margin": 0.03, "all methods but CCSD(T) on a cluster and RPBE and ωB97M-V on a cluster": {"on_each_member's_sign": {"agree": 3, "disagree": 0}, "on_each_pair's_order": {"agree": 3, "disagree": 0}}, "all methods": {"on_each_member's_sign": {"agree": 2, "disagree": 0, "too_close_to_tell": 1}, "on_each_pair's_order": {"agree": 2, "disagree": 0, "too_close_to_tell": 1}}, "HSE06-D3(BJ) against r²SCAN+rVV10": {"on_each_member's_sign": {"agree": 3, "disagree": 0}, "on_each_pair's_order": {"agree": 3, "disagree": 0}, "mean_difference": 0.0333, "mean_absolute_difference_as_percent_of_the_mean_size": 9.2, "mean_absolute_difference_in_changes_between_members_as_percent_of_their_mean_size": 10.4}, "rev-vdW-DF2 against r²SCAN+rVV10": {"on_each_member's_sign": {"agree": 3, "disagree": 0}, "on_each_pair's_order": {"agree": 3, "disagree": 0}, "mean_difference": 0.0533, "mean_absolute_difference_as_percent_of_the_mean_size": 9.2, "mean_absolute_difference_in_changes_between_members_as_percent_of_their_mean_size": 11.5}, "CCSD(T) on a cluster against r²SCAN+rVV10": {"on_each_member's_sign": {"agree": 3, "disagree": 0}, "on_each_pair's_order": {"agree": 3, "disagree": 0}, "mean_difference": 0.0633, "mean_absolute_difference_as_percent_of_the_mean_size": 13.3, "mean_absolute_difference_in_changes_between_members_as_percent_of_their_mean_size": 15.6}, "RPBE against r²SCAN+rVV10": {"on_each_member's_sign": {"agree": 2, "disagree": 0, "too_close_to_tell": 1}, "on_each_pair's_order": {"agree": 2, "disagree": 0, "too_close_to_tell": 1}, "mean_difference": 0.487, "mean_absolute_difference_as_percent_of_the_mean_size": 84.4, "mean_absolute_difference_in_changes_between_members_as_percent_of_their_mean_size": 83.3}, "ωB97M-V on a cluster against r²SCAN+rVV10": {"on_each_member's_sign": {"agree": 3, "disagree": 0}, "on_each_pair's_order": {"agree": 3, "disagree": 0}, "mean_difference": 0.0467, "mean_absolute_difference_as_percent_of_the_mean_size": 10.4, "mean_absolute_difference_in_changes_between_members_as_percent_of_their_mean_size": 11.5}}}, {"quantity": "the reaction energy, in eV", "methods_and_checks": ["Plane-wave PAW DFT on slabs in VASP 6.6.1, with no zero-point terms. A learned potential proposed the structures, r²SCAN+rVV10 converged them, and any other method is a single point on those. This sort of step missed our check against measurements. Against 4 measured apparent activation energies, of silanes with silica's OH and of water with Al–CH₃, with zero-point terms added, r²SCAN+rVV10 was off by 0.27 eV on average (31% of their mean size), and too low in 2. On the same structures the error was 0.26 eV (30%) in HSE06-D3(BJ), 0.28 eV (33%) in rev-vdW-DF2, 0.48 eV (56%) in RPBE. Of 5 differences over 0.3 eV between those cases, r²SCAN+rVV10 had the right sign in 3, and was off by 0.45 eV (55%) on average. One reference was measured in supercritical CO₂, and one is our slope through two measured rates. No barrier of a metal precursor, or on a nitride, was checked. As a rough test of energies, one molecule's ligand exchanges in r²SCAN+rVV10 released this share of a whole cycle's measured heat, which includes the film's condensation: 72% for Al₂O₃. These checks, and any counts of repeated searches, are from calculations in our DFT code, another code. On our DFT code's structures for 81 cases, VASP's barriers and energies differed from that code's by a mean 0.016 eV in r²SCAN+rVV10 (1.4% of their mean size), by 0.009 eV or less in HSE06-D3(BJ) and RPBE (under 1%), and by 0.031 eV in rev-vdW-DF2 (3%). In the 38 quickest of 64 cases that were repeated whole, r²SCAN+rVV10's values differed by a median 0.013 eV (1%). But three of those searches ended with another path or site, and had values up to fourfold, or 1.5 eV, apart. RPBE has no dispersion term, so can put a state that dispersion binds, as it does a large adsorbed molecule, far too high. The methods' agreement is therefore also counted without it. A value “on a cluster” is a hybrid's on the slab, corrected to the named method on a cluster that is cut from it, and so isn't independent of that hybrid's."], "members": [{"member": "H₂", "r²SCAN+rVV10": 0.98, "HSE06-D3(BJ)": 0.9, "rev-vdW-DF2": 0.94, "RPBE": 0.75}, {"member": "H₂O₂", "note": "Its own record lists a doubt.", "r²SCAN+rVV10": -0.31, "HSE06-D3(BJ)": -0.19, "rev-vdW-DF2": -0.28, "RPBE": -0.06}, {"member": "N₂H₄", "note": "Its own record lists a doubt.", "r²SCAN+rVV10": -0.11, "HSE06-D3(BJ)": -0.07, "rev-vdW-DF2": -0.12, "RPBE": 0.14}], "agreement": {"margin": 0.03, "all methods but RPBE": {"on_each_member's_sign": {"agree": 3, "disagree": 0}, "on_each_pair's_order": {"agree": 3, "disagree": 0}}, "all methods": {"on_each_member's_sign": {"agree": 2, "disagree": 1}, "on_each_pair's_order": {"agree": 3, "disagree": 0}}, "HSE06-D3(BJ) against r²SCAN+rVV10": {"on_each_member's_sign": {"agree": 3, "disagree": 0}, "on_each_pair's_order": {"agree": 3, "disagree": 0}, "mean_difference": 0.0267, "mean_absolute_difference_as_percent_of_the_mean_size": 17.1, "mean_absolute_difference_in_changes_between_members_as_percent_of_their_mean_size": 15.5}, "rev-vdW-DF2 against r²SCAN+rVV10": {"on_each_member's_sign": {"agree": 3, "disagree": 0}, "on_each_pair's_order": {"agree": 3, "disagree": 0}, "mean_difference": -0.00667, "mean_absolute_difference_as_percent_of_the_mean_size": 5.7, "mean_absolute_difference_in_changes_between_members_as_percent_of_their_mean_size": 5.4}, "RPBE against r²SCAN+rVV10": {"on_each_member's_sign": {"agree": 2, "disagree": 1}, "on_each_pair's_order": {"agree": 3, "disagree": 0}, "mean_difference": 0.09, "mean_absolute_difference_as_percent_of_the_mean_size": 52.1, "mean_absolute_difference_in_changes_between_members_as_percent_of_their_mean_size": 37.2}}}]}